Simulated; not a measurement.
{"material": "Im-3m Ta(100) on P4/nmm ZrSiSe(001)", "family": "joints between two conductors", "design": {"substrate": "ZrSiSe", "film": "Ta", "fit": 1}, "method": "One abrupt interface between two stoichiometric slabs in vacuum, at 0 K, with the film strained to the substrate. Indices are on the axes of each space group's standard setting. Each crystal was relaxed beforehand in r²SCAN+rVV10 in VASP. The learned potential PET-MAD ranked its faces and endings, and with D3 chose the arrangement, and but for magnetic metals and some other magnets set the film's thinning and inner displacements and each slab's far face, which DFT holds as they are. r²SCAN+rVV10 in our DFT code (PAW, 480 eV, dipole correction) relaxed up to 6 Å on each side of the interface, and the same atoms of each slab alone, for up to three pairs of endings. The values are those of the pair with the highest work of separation less the cost of its two cuts, which is the potential's less what the bare slabs gain in DFT.", "check_against_measurements": {"summary": "The works were compared with published values for 30 pairs. The 6 pairs of solid elements, whose values rest on estimated surface energies, were 0.27 J/m² off (root mean square), but the 24 of a metal on a carbide, nitride or boride, mostly measured as liquid drops and then raised by 28% (the median by which the solid metals' calculated surface energies exceed their liquids' measured surface tensions), were 1.3 J/m² too high on average, and their differences hardly beat predicting none (1.15 against 1.26 J/m²). The work functions of 41 faces, nearly all of elements, were 0.31 eV off, and 0.11 eV too low on average. Works between other compounds, and the distance, are unchecked. About a fifth of the library was added after this comparison: most of its magnets, ordered alloys and semimetals, every crystal of over 24 atoms, and those with Pr, Nd or a noble gas.", "properties": {"work of separation": {"bar": "missed, with an error in a change of 1.18 J/m², against a bar of 0.45 and 1.44 for predicting no change", "least_change_taken_as_resolved": "1.45 J/m²"}, "contact potential": {"bar": "missed, with an error in a change of 0.41 eV, against a bar of 0.30 and 0.82 for predicting no change", "least_change_taken_as_resolved": "0.45 eV"}}}, "warnings": ["Nothing tests how far the two crystals would react in time, or whether this interface could be grown. Other faces, endings or oxygen contents can give very different values."], "caution": "Some of these results are doubtful; see the notes after them.", "substrate": {"formula": "ZrSiSe", "space_group": "P4/nmm", "lattice_lengths_A": [3.61, 3.61, 8.538], "face": "(001)", "cells_in_the_ending": 1, "outer_planes_before_relaxing": "Se, Zr at 1.0 Å", "on_the_relaxed_bare_face": "each element's outermost atom lies at a depth of 0.0 Å for Se, 1.1 Å for Zr and 3.3 Å for Si", "bare_work_function_eV": 4.88}, "film": {"formula": "Ta", "space_group": "Im-3m", "lattice_lengths_A": [3.294, 3.294, 3.294], "face": "(100)", "cells_in_the_ending": 1, "outer_planes_before_relaxing": "Ta, Ta at 1.6 Å", "note": "The lattice lengths are the unstrained crystal's, and the bare levels the strained film's.", "bare_work_function_eV": 4.06}, "fit": "5 cells of Ta(100) on 4 of ZrSiSe(001), with [012] along [100], in 52.1 Å² and 83 atoms; the film is strained by −2.0% and −2.0% in the plane and +2.9% along its normal", "values": {"work_of_separation_J_per_m2": 2.0, "shortest_distance_across_A": 2.54, "contact_potential_eV": -0.82}, "standard_errors": {}, "definitions": {"work_of_separation_J_per_m2": "The energy to part the interface into two relaxed slabs, with the film still strained.", "shortest_distance_across_A": "The shortest distance between an atom of the substrate and one of the film.", "contact_potential_eV": "The film's work function less the substrate's, on the bare faces that join."}, "search": ["the learned potential PET-MAD, with D3's dispersion, relaxed 32 placings, and has a work of separation of 2.29 J/m² for this one", "ZrSiSe ends, before relaxing and in one cell of its face, in Se, Zr at 1.0 Å"], "other_endings": [], "bonding": "shortest distance across 2.54 Å (Ta–Se, the film's atom first); contacts within 1.17 times their covalent radii and 0.7 Å of both atoms' shortest: Ta–Se 17.3 per nm² at 2.54–2.89 Å", "structure": {"cell_A": [[7.219, 0.0, 0.0], [0.0, 7.219, 0.0], [0.0, 0.0, 40.32]], "symbols": "Se Zr Si Si Zr Se Se Zr Si Si Zr Se Se Zr Si Si Zr Se Se Zr Si Si Zr Se Se Zr Si Si Zr Se Se Zr Si Si Zr Se Se Zr Si Si Zr Se Se Zr Si Si Zr Se Ta Ta Ta Ta Ta Ta Ta Ta Ta Ta Ta Ta Ta Ta Ta Ta Ta Ta Ta Ta Ta Ta Ta Ta Ta Ta Ta Ta Ta Ta Ta Ta Ta Ta Ta", "substrate_atoms": 48, "positions_from_the_learned_potential_A": [[1.8, 0.0, 6.61], [7.22, 1.81, 7.74], [7.22, 0.0, 9.89], [1.8, 1.8, 9.89], [1.8, 0.0, 12.04], [0.0, 1.8, 13.07], [1.8, 0.0, 15.24], [0.0, 1.8, 16.27], [7.22, 0.0, 18.41], [1.8, 1.8, 18.41], [1.79, 0.02, 20.52], [7.22, 1.81, 21.97], [1.8, 3.61, 6.61], [7.22, 5.42, 7.74], [7.22, 3.61, 9.89], [1.8, 5.41, 9.89], [1.8, 3.61, 12.04], [0.0, 5.41, 13.07], [1.8, 3.61, 15.24], [0.0, 5.41, 16.27], [0.0, 3.6, 18.41], [1.8, 5.41, 18.41], [1.79, 3.59, 20.52], [7.22, 5.42, 21.59], [5.41, 0.0, 6.61], [3.61, 1.81, 7.74], [3.61, 0.0, 9.89], [5.41, 1.8, 9.89], [5.41, 0.0, 12.04], [3.61, 1.8, 13.07], [5.41, 0.0, 15.24], [3.61, 1.8, 16.27], [3.61, 0.0, 18.4], [5.42, 1.81, 18.41], [5.43, 0.02, 20.52], [3.61, 1.81, 21.59], [5.41, 3.61, 6.61], [3.61, 5.42, 7.74], [3.61, 3.61, 9.89], [5.41, 5.41, 9.89], [5.41, 3.61, 12.04], [3.61, 5.41, 13.07], [5.41, 3.61, 15.24], [3.61, 5.41, 16.27], [3.61, 3.61, 18.4], [5.41, 5.41, 18.4], [5.43, 3.59, 20.52], [3.61, 5.41, 21.41], [2.16, 1.09, 33.71], [1.44, 6.14, 32.2], [2.16, 1.09, 30.51], [1.44, 6.14, 28.79], [2.17, 1.1, 27.11], [1.44, 6.16, 25.39], [2.12, 1.22, 23.73], [3.6, 5.42, 33.71], [2.88, 3.25, 32.2], [3.61, 5.42, 30.51], [2.89, 3.25, 28.79], [3.6, 5.42, 27.09], [2.86, 3.26, 25.38], [3.59, 5.43, 23.91], [6.49, 6.86, 33.71], [5.77, 4.7, 32.2], [6.49, 6.86, 30.51], [5.77, 4.7, 28.79], [6.5, 6.85, 27.11], [5.76, 4.67, 25.38], [6.62, 6.9, 23.73], [0.71, 3.98, 33.71], [7.21, 1.81, 32.2], [0.72, 3.97, 30.51], [7.22, 1.81, 28.79], [0.71, 3.98, 27.11], [7.22, 1.81, 25.5], [0.57, 3.93, 23.73], [5.05, 2.53, 33.71], [4.33, 0.37, 32.2], [5.05, 2.53, 30.51], [4.33, 0.37, 28.79], [5.04, 2.52, 27.11], [4.35, 0.36, 25.39], [5.09, 2.38, 23.72]], "relaxed_positions_A": [[1.8, 0.0, 6.61], [7.22, 1.81, 7.74], [7.22, 0.0, 9.89], [1.8, 1.8, 9.89], [1.8, 0.0, 12.04], [0.0, 1.8, 13.07], [1.8, 0.0, 15.24], [0.0, 1.8, 16.27], [7.21, 0.01, 18.43], [1.8, 1.8, 18.43], [1.79, -0.0, 20.55], [7.22, 1.81, 21.89], [1.8, 3.61, 6.61], [7.22, 5.42, 7.74], [7.22, 3.61, 9.89], [1.8, 5.41, 9.89], [1.8, 3.61, 12.04], [0.0, 5.41, 13.07], [1.8, 3.61, 15.24], [0.0, 5.41, 16.27], [0.01, 3.6, 18.43], [1.8, 5.41, 18.43], [1.81, 3.6, 20.55], [7.22, 5.42, 21.63], [5.41, 0.0, 6.61], [3.61, 1.81, 7.74], [3.61, 0.0, 9.89], [5.41, 1.8, 9.89], [5.41, 0.0, 12.04], [3.61, 1.8, 13.07], [5.41, 0.0, 15.24], [3.61, 1.8, 16.27], [3.61, 0.0, 18.43], [5.42, 1.81, 18.43], [5.41, 0.02, 20.55], [3.61, 1.81, 21.63], [5.41, 3.61, 6.61], [3.61, 5.42, 7.74], [3.61, 3.61, 9.89], [5.41, 5.41, 9.89], [5.41, 3.61, 12.04], [3.61, 5.41, 13.07], [5.41, 3.61, 15.24], [3.61, 5.41, 16.27], [3.61, 3.6, 18.43], [5.42, 5.42, 18.43], [5.43, 3.61, 20.55], [3.61, 5.41, 21.5], [2.15, 1.1, 33.84], [1.43, 6.15, 32.33], [2.15, 1.1, 30.64], [1.43, 6.15, 28.92], [2.16, 1.12, 27.2], [1.43, 6.17, 25.5], [2.11, 1.29, 23.78], [3.59, 5.43, 33.84], [2.87, 3.26, 32.33], [3.59, 5.43, 30.64], [2.87, 3.26, 28.92], [3.59, 5.43, 27.14], [2.85, 3.28, 25.49], [3.59, 5.45, 24.04], [6.48, 6.87, 33.84], [5.76, 4.71, 32.33], [6.48, 6.87, 30.64], [5.76, 4.71, 28.92], [6.5, 6.86, 27.2], [5.74, 4.68, 25.49], [6.68, 6.91, 23.77], [0.7, 3.99, 33.84], [7.2, 1.82, 32.33], [0.71, 3.98, 30.64], [7.2, 1.82, 28.92], [0.69, 3.99, 27.2], [7.21, 1.82, 25.57], [0.51, 3.93, 23.78], [5.03, 2.54, 33.84], [4.31, 0.38, 32.33], [5.04, 2.54, 30.64], [4.32, 0.38, 28.92], [5.03, 2.52, 27.2], [4.34, 0.37, 25.5], [5.09, 2.33, 23.77]], "largest_force_eV_per_A": 0.075}, "notes_on_the_results": {"warnings": ["ZrSiSe has few states at its Fermi level, which its faces, strain or doping can therefore move, and it's calculated without spin–orbit coupling."]}, "run_times": ["structure search with the learned potential PET-MAD and D3 (83 atoms): 103 s on 16 vCPUs (AMD EPYC).", "r²SCAN+rVV10 relaxation of a slab in our DFT code, 3 runs (35 to 83 atoms): 30 to 174 s each on 16 vCPUs (Intel Xeon).", "r²SCAN+rVV10 single point of a slab in our DFT code (83 atoms): 244 s on 60 vCPUs (Intel Xeon).", "r²SCAN+rVV10 single point of a slab in our DFT code, 2 runs (35 to 48 atoms): 95 to 121 s each on 16 vCPUs (Intel Xeon)."]}